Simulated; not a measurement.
{"formula": "Mg2MnO4", "space_group": "Cmmm", "property": "band gap", "method": {"name": "HSE06, without phonons or spin–orbit coupling", "program": "dft", "known_error": "In our tests on 44 magnetic insulators of 3d metals, HSE06 missed the measured gap, mostly an edge of absorption, by 0.7 eV on average, and was usually too wide."}, "notes": ["Whether the gap is direct is judged in the zone of the magnetic cell, which is twice as large as the crystal's primitive cell and folds its bands.", "Excitations within a partly filled d shell can absorb light far below this gap.", "The remaining notes are on the crystal's structure and ground state.", "r²SCAN+U can choose the wrong magnetic order, or give one to a crystal that really has none."], "values": {"band_gap_eV": 4.08, "gap_type": "indirect", "least_direct_gap_eV": 4.41, "sizes_of_the_largest_moments_within_atomic_spheres_μB": {"Mn": 2.67}}, "structure": {"cell": {"a": 5.943, "b": 8.339, "c": 2.906}, "sites": [["Mg", "4e", 0.25, 0.25, 0], ["Mn", "2c", 0.5, 0, 0.5], ["O", "4g", 0.289, 0, 0], ["O", "4j", 0, 0.2723, 0.5]], "relaxed_in": "r²SCAN+U (U = 1.7 eV on Mn)", "starting_structure": "a calculated one from the Alexandria database"}, "ground_state": {"method": "r²SCAN+U", "program": "dft", "energy_above_hull_meV_per_atom": 9, "band_gap_eV": 2.99, "magnetic_order": "antiferromagnetic"}, "notes_on_the_results": {"notes": ["The remaining notes are on the crystal's structure and ground state.", "The crystal lies 9 meV per atom above another structure of this formula, one built by analogy with a form of Mg₂TiO₄, in space group P4_122."]}, "run_times": {"this_property": ["HSE06 single point with band energies (14 atoms, 48 k-points, bands at 4 k-points, spin-polarised): 34 s on 16 vCPUs (AMD EPYC)."]}}